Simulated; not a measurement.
{"formula": "NaBr·2H2O", "space_group": "P2_1/c", "property": "point defect", "of": {"defect": "Na vacancy"}, "method": {"name": "r²SCAN+rVV10 supercell at one k-point, searched from several starting structures in PBEsol, corrected for its size, and set against HSE06's band edges", "program": "VASP 6.6.1, with our DFT code for the band edges and the permittivity, and pydefect 0.10.1 for the correction"}, "notes": ["Charges from +1 to −1 were calculated, in a supercell of 96 atoms whose images lie 10.3 Å apart. There, at one mean-value k-point, away from Γ, VASP relaxed six defect structures with PBEsol, and then, with r²SCAN+rVV10, the best at each charge that the defect held. A relaxation stops, often at its first step in the second functional, once it is predicted to gain under 4 meV more in the first or 8 meV in the second, and that gain is counted. One that runs out of steps may have up to 50 meV left. The size correction (after Kumagai and Oba) uses a static permittivity of 4.0 to 5.4 by axis.", "The remaining notes are on the crystal's structure and ground state.", "The gap in r²SCAN+rVV10 is typically 20 to 30% too narrow, by our tests."], "caution": "Some of these results are doubtful; see the notes after them.", "values": {"stable_charges": null, "transition_levels": null, "formation_energy_with_fermi_level_at_valence_band_top_eV": null, "formation_energy_with_fermi_level_in_mid_gap_eV": null}, "structure": {"cell": {"a": 6.553, "b": 10.271, "c": 6.637, "beta": 115.31}, "sites": [["Na", "4e", 0.0099, 0.1674, 0.4533], ["O", "4e", 0.2073, 0.6851, 0.8303], ["O", "4e", 0.2211, 0.0115, 0.7234], ["H", "4e", 0.2183, 0.5969, 0.7807], ["H", "4e", 0.2434, 0.0405, 0.8714], ["H", "4e", 0.3609, 0.7036, 0.9373], ["H", "4e", 0.3707, 0.5135, 0.2392], ["Br", "4e", 0.2948, 0.1195, 0.2182]], "relaxed_in": "r²SCAN+rVV10", "starting_structure": "a calculated one from the Materials Project"}, "ground_state": {"method": "r²SCAN+rVV10", "program": "our DFT code", "energy_above_hull_meV_per_atom": 0, "magnetic_order": "none"}, "notes_on_the_results": {"notes": ["The band edges are HSE06's, by our DFT code, 5.7 eV apart. Aligned by the mean electrostatic potential, HSE06's valence-band top lies 0.46 eV below r²SCAN+rVV10's, and its conduction-band bottom 0.32 eV above r²SCAN+rVV10's, whose gap is 4.96 eV with the supercell's settings. Unless it is said below, a deep level stays put while those edges move, so its depth changes by that edge's shift.", "The defect's levels aren't settled, since at a charge of +1 the whole cell rearranged. Started from the same rearrangement, the perfect supercell gains nothing that matters in PBEsol, so the rearrangement is the defect's own, and reaches too far for this cell.", "The study goes on without counting those runs of the defect, so none of the numbers below is settled. That leaves no calculated state at a charge of +1, though one there may be stable. It may lie far lower, so any formation energy below may be far too high, and any charge beyond those that were calculated is a guess. As the Fermi level rises through the gap, the defect's charge goes from 0 to −1. (0/−1) lies 2.54 eV above the valence-band top and 3.20 eV below the conduction-band bottom: its hole traps itself on a single Br (one with 2 Na neighbours). That comes from the closed shell's own orbital, counted from the band edge, which avoids the self-interaction that spreads such a carrier. This level moves with that edge, so HSE06's shift is no part of its depth.", "At a charge of −1, its 4 nearest O (at first 2.35 to 2.42 Å away) move by 0.2 to 0.6 Å outwards, and its 4 nearest H (at first 2.76 to 2.85 Å away) move by up to 0.3 Å outwards and 0.1 Å inwards. At a charge of 0 the defect has the trapped hole. 70% of its orbital is on one Br, with 24% on one O nearby. The Br's 2 bonds to Na, of 2.93 to 2.97 Å, lengthen by between 0.09 and 0.36 Å. The Br moves 0.41 Å relative to those neighbours. Farther out, three H at 2.39 to 5.66 Å move most, by 1.05 to 1.31 Å.", "Formation energy, not settled: 1.20 eV with the Fermi level in mid-gap (1.53 eV at the valence-band top and −1.67 eV at the conduction-band bottom), under the conditions of growth that favour the defect most, with a chemical potential, counted from the element at 0 K, of −2.52 eV for Na, in equilibrium with Br₂ gas at 1000 K and 1 bar and solid NaBr from the Materials Project. Under the conditions that favour it least, it costs 0.28 eV more. Where the energy is below zero, the defect would form until it had moved the Fermi level.", "At a charge of 0 the defect can capture an electron from the conduction-band bottom, which frees 3.20 eV. Its luminescence isn't settled, since its levels aren't, so these numbers are only for information. The atoms then move, by 9.8 amu^½ Å in mass-weighted distance, and give 1.51 eV to phonons, so the emission peaks at 1.69 eV. Of that relaxation, 0.34 eV is the correction for the cell's size, mostly for the ions' polarisation beyond it. The motion and its forces are only those within the cell. By the forces that set off that motion, the phonons' mean energy is 80 meV, and so the Huang–Rhys factor is 19. That makes the band 0.82 eV wide at half its height in the cold, and 0.86 eV at 300 K. The two states' parabolas cross 0.47 eV up, which is the classical barrier to capture without light. Any error in HSE06's gap passes into these energies.", "At a charge of +1 at least one starting structure didn't settle, or rearranged the whole cell, and is left out.", "These further numbers aren't settled. A state at a charge of +1 isn't counted, since the whole cell rearranged. If it is counted, then by r²SCAN+rVV10's own states, at +1, 0 and −1, without the trapped one, (+1/−1) lies 1.09 eV above the valence-band top."], "on_the_method": {"known_error": "This sort of defect wasn't checked systematically, but donors' levels deeper than 0.1 eV were 0.4 eV from measured ones on average, and anion vacancies' 0.6 eV; formation energies were 0.5 eV off for Schottky and Frenkel pairs, nearly all in halides, and a like calculation of neutral oxygen vacancies was 0.8 eV off."}}, "run_times": {"this_property": ["Our DFT code, r²SCAN single point (32 atoms, 24 k-points): 12 s on 4 vCPUs (AMD EPYC).", "Our DFT code, r²SCAN single point (32 atoms, 96 k-points): 10 s on 16 vCPUs (AMD EPYC).", "Our DFT code, r²SCAN single point with band energies, 3 runs (32 atoms, 24 k-points): from 6 s (bands at 20 k-points) to 9 s (bands at 86 k-points) on 16 vCPUs (AMD EPYC), summing to 23 s.", "Our DFT code, HSE06 single point with band energies (32 atoms, 20 k-points, bands at 2 k-points): 92 s on 16 vCPUs (Intel Xeon).", "Our DFT code, r²SCAN single point with band energies (32 atoms, 48 k-points, bands at 4 k-points): 5 s on 16 vCPUs (AMD EPYC).", "Our DFT code, r²SCAN DFPT Γ-point phonons, permittivity and Born charges with their ground state (32 atoms, 24 k-points, further k-points of its own for the field's response): 45 s on 16 vCPUs (Intel Xeon).", "pydefect, finite-size charge corrections, 16 runs: 2 to 4 s each on 4 vCPUs (Intel Xeon), summing to 37 s.", "Its runs, timed or not, include those on the perfect crystal, and any on an element, but not those behind its hull of competing phases."]}}